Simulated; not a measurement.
{"material": "amorphous SiO₂/largely crystalline HfO₂ with an oxide layer of 75% Nb and 25% Sr", "family": "dipole layers between amorphous silica and largely crystalline hafnia", "design": {"dopant": "Sr", "codopant": "Nb", "share": 75}, "added_cations_1e14_per_cm2": {"Nb": 5.44, "Sr": 1.81}, "method": "Learned potentials made this structure. NEP89 quenched the two films, and PET-MAD relaxed them, and then, with every mass set to 25 u, melted the middle of the stack at 5000 K, held it at 3200 K for 4.5 ps, cooled it to 1400 K in 9 ps and then to 100 K, and relaxed it. r²SCAN at 500 eV (PAW, Γ point, dipole correction) then relaxed it for up to 12 steps, towards 0.12 eV/Å. Atoms tagged 0 stayed where the potentials put them, and those tagged 2 moved as one body. The undoped stacks' and crystalline oxides' values were calculated beforehand in the DFT code, with the same PAW files. A threshold shift is the vacuum step of a blank, which is the same stack with a layer of HfO₂, less this stack's.", "check_against_measurements": "This method missed its check: for six elements, differences between mean shifts were 0.32 V off, where 0.25 was allowed and predicting no change gives 0.44. That supports a large change's direction, and not its size. The other quantities are unchecked. No measured shift was compared for Nb. Measured with Sr alone, in other stacks: the most negative of five caps of unknown dose (Kirsch et al., Applied Physics Letters, 2008), whose shifts were 0.25 to 0.6 V in size (Sivasubramani et al., VLSI Symposium 2007).", "limits": "There is no silicon channel, gate metal or fixed charge, and the layer was put at the interface by hand. The potentials have no explicit long-range electrostatics. PET-MAD's energies favour large dipoles more than r²SCAN's do, so it probably exaggerates differences between layers. The slab's free faces can set its gap. The melt's height is fixed by an assumed volume for each oxide, which the added thickness mostly repeats.", "note": "This is one small glass. Its step scatters from glass to glass by 0.6 to 1.2 V, depending on the layer, so only the mean of many is a prediction. A state's shares are as the DFT code divides it among the atoms, and another division would give other shares.", "zero_of_the_shifts": "The blank only adds HfO₂ to HfO₂, which should shift nothing, yet its vacuum step lies 0.26 ± 0.05 V from that of the stack with no layer, for an unknown cause. So the zero of these shifts is unsure by about that much, and those from the blank were mostly more negative than the measured ones.", "threshold_shift_of_all_cells_V": {"mean": -0.516, "standard_error": 0.071, "cells": 128, "mean_from_the_stack_with_no_layer": -0.252}, "r2SCAN": {"vacuum_step_hafnia_less_silica_eV": -0.803, "slab_gap_eV": 3.147, "highest_filled_state_shares": {"O": 0.96, "Si": 0.0, "Hf": 0.04, "Sr": 0.0, "Nb": 0.0}, "lowest_empty_state_shares": {"O": 0.35, "Si": 0.0, "Hf": 0.04, "Sr": 0.0, "Nb": 0.6}, "threshold_shift_V": -0.204, "largest_force_left_eV_per_angstrom": 0.055, "dopants": {"Nb": {"effective_coordination_number": 4.53, "oxygen_bond_angstrom": 1.907, "share_of_its_oxygens_on_Si": 0.15, "share_of_its_oxygens_on_Hf": 0.73}, "Sr": {"effective_coordination_number": 5.29, "oxygen_bond_angstrom": 2.576, "share_of_its_oxygens_on_Si": 0.0, "share_of_its_oxygens_on_Hf": 0.73}}, "Si_O_Si_bridges": 45, "oxygens_on_one_Si": 6, "O_O_bonds": 0}, "structure_from_the_learned_potentials": {"cell_angstrom": [10.5, 10.5, 30.0], "elements": "O Si O Si O O O O O O Si O Si O O O O Si O Si O O O Si O O Si O O O O Si Si Si O O Si O Si O O O O O O O Si Si Si O Si O Si Si O Si O O O O Si O Si Si O O O O O O Si O O Hf O O Hf Hf Hf Hf O Hf O O Hf O Hf Hf Hf Hf O Hf O O O Hf O O Hf Hf O O O O O O O O O O O Hf Hf O O O O O Hf O Hf Hf O Hf Hf O O O Hf O O O O O O O Hf O O O O O O O O O Sr O Nb O Nb O Nb O O O Nb O O Nb O Sr O O O Nb O O O", "tags": "0111001110100100101001000110011000001110001100011101000001111011111110112112122221121222211112211221122221221212112122212112111222211211111212111111111111111111111111111", "positions_angstrom": [[3.092, 1.121, 7.702], [0.272, 0.462, 12.712], [5.17, 6.7, 9.83], [5.513, 8.268, 10.336], [2.183, 6.984, 5.911], [3.866, 6.94, 7.951], [1.849, 2.194, 9.714], [0.204, 7.776, 10.288], [3.973, 1.661, 11.225], [9.058, 6.115, 8.62], [1.257, 8.965, 10.706], [5.565, 9.463, 7.544], [1.804, 0.98, 8.667], [0.412, 5.068, 10.079], [3.583, 2.873, 5.888], [0.832, 9.074, 6.549], [8.539, 1.718, 10.501], [8.568, 6.41, 7.11], [1.748, 10.046, 9.561], [7.041, 9.083, 8.105], [3.903, 4.361, 8.185], [9.519, 7.194, 13.965], [1.005, 6.893, 8.222], [4.42, 4.039, 6.671], [9.868, 6.897, 6.22], [5.25, 8.081, 11.922], [5.354, 0.875, 10.727], [9.535, 0.22, 5.541], [8.294, 2.97, 8.171], [9.206, 0.894, 12.886], [2.582, 8.443, 11.536], [8.001, 0.454, 6.074], [0.483, 0.132, 6.276], [3.167, 1.306, 6.097], [6.786, 10.088, 5.336], [8.024, 4.979, 6.487], [1.648, 5.171, 11.15], [6.105, 5.008, 12.262], [7.551, 4.47, 11.802], [7.524, 7.674, 7.352], [7.779, 2.079, 5.895], [0.487, 0.898, 7.723], [6.972, 8.664, 9.67], [8.71, 5.591, 12.002], [7.997, 10.326, 7.603], [5.934, 3.531, 6.877], [3.774, 6.914, 6.307], [7.547, 2.6, 9.561], [2.443, 2.259, 11.227], [0.279, 9.705, 11.753], [7.532, 3.424, 6.819], [9.212, 7.304, 16.888], [3.947, 5.738, 9.058], [5.308, 9.598, 5.947], [4.627, 8.132, 5.595], [0.841, 7.464, 6.698], [4.285, 0.281, 5.529], [6.111, 1.772, 9.542], [4.904, 9.878, 10.244], [10.216, 4.549, 13.836], [8.002, 1.58, 12.042], [4.343, 5.45, 5.843], [10.465, 6.451, 9.354], [3.746, 7.964, 12.582], [7.336, 4.055, 10.254], [0.93, 6.096, 12.298], [2.297, 3.798, 11.717], [2.847, 5.759, 10.224], [7.844, 3.091, 12.636], [1.712, 0.873, 5.464], [9.96, 5.91, 13.025], [6.516, 0.867, 11.932], [3.65, 3.119, 22.657], [3.866, 3.163, 20.442], [6.391, 6.466, 14.558], [8.85, 8.365, 24.612], [1.177, 4.847, 19.273], [10.147, 3.114, 24.24], [2.236, 8.366, 23.139], [4.899, 3.114, 24.241], [6.371, 10.114, 22.85], [6.815, 8.303, 18.874], [1.512, 8.296, 16.853], [8.9, 6.614, 22.654], [8.892, 10.198, 20.519], [8.85, 1.367, 24.612], [10.147, 6.614, 24.24], [10.148, 10.113, 24.241], [7.484, 1.364, 23.136], [10.334, 8.794, 17.843], [2.957, 0.103, 18.858], [8.759, 3.148, 20.525], [0.03, 4.09, 17.76], [8.899, 10.113, 22.654], [3.601, 8.367, 24.615], [5.425, 8.105, 15.231], [9.764, 1.578, 19.544], [3.601, 4.871, 24.616], [2.235, 4.868, 23.14], [3.714, 6.564, 20.556], [8.797, 4.902, 16.109], [0.791, 4.865, 24.662], [3.601, 1.368, 24.614], [8.851, 4.866, 24.613], [1.122, 6.616, 22.851], [9.927, 2.071, 15.757], [8.901, 3.115, 22.653], [6.044, 8.364, 24.66], [2.835, 6.174, 18.589], [6.372, 3.114, 22.851], [1.803, 2.775, 15.482], [4.898, 10.114, 24.241], [1.193, 1.122, 19.343], [9.424, 9.613, 15.98], [6.043, 1.364, 24.663], [4.904, 4.864, 20.976], [1.122, 3.115, 22.853], [1.122, 10.116, 22.852], [7.485, 4.864, 23.136], [7.784, 1.334, 21.017], [2.234, 1.366, 23.14], [6.305, 4.996, 19.511], [4.749, 3.814, 14.514], [7.484, 8.365, 23.137], [3.969, 10.307, 20.62], [7.512, 4.655, 21.045], [3.926, 8.731, 13.988], [3.65, 10.116, 22.656], [4.898, 6.614, 24.24], [6.371, 6.614, 22.849], [3.65, 6.617, 22.656], [1.567, 5.529, 16.106], [7.596, 8.664, 20.794], [0.793, 8.365, 24.664], [10.367, 4.224, 20.525], [2.324, 1.227, 21.029], [0.137, 3.997, 15.627], [2.424, 4.948, 20.925], [5.363, 6.909, 19.48], [0.793, 1.364, 24.664], [3.006, 8.401, 20.92], [6.043, 4.863, 24.662], [6.826, 8.298, 16.771], [0.254, 9.653, 19.754], [0.836, 0.06, 14.193], [5.284, 9.645, 19.142], [3.997, 3.066, 16.594], [0.063, 6.529, 18.727], [5.052, 5.389, 13.763], [5.63, 0.966, 16.983], [2.654, 6.82, 16.782], [7.622, 6.401, 18.713], [1.077, 1.054, 15.748], [0.603, 0.35, 17.484], [4.976, 3.69, 18.745], [1.387, 1.509, 12.197], [8.479, 8.213, 15.266], [4.166, 8.606, 16.807], [3.597, 6.352, 12.942], [4.264, 10.346, 17.446], [8.42, 9.661, 18.554], [8.161, 1.341, 17.264], [4.149, 6.376, 15.696], [7.078, 9.022, 14.377], [2.228, 2.965, 19.003], [9.075, 5.488, 17.812], [2.985, 0.689, 16.306], [4.915, 1.528, 20.638], [7.976, 3.844, 18.66]]}, "structure_after_r2SCAN": {"cell_angstrom": [10.5, 10.5, 30.0], "elements": "O Si O Si O O O O O O Si O Si O O O O Si O Si O O O Si O O Si O O O O Si Si Si O O Si O Si O O O O O O O Si Si Si O Si O Si Si O Si O O O O Si O Si Si O O O O O O Si O O Hf O O Hf Hf Hf Hf O Hf O O Hf O Hf Hf Hf Hf O Hf O O O Hf O O Hf Hf O O O O O O O O O O O Hf Hf O O O O O Hf O Hf Hf O Hf Hf O O O Hf O O O O O O O Hf O O O O O O O O O Sr O Nb O Nb O Nb O O O Nb O O Nb O Sr O O O Nb O O O", "tags": "0111001110100100101001000110011000001110001100011101000001111011111110112112122221121222211112211221122221221212112122212112111222211211111212111111111111111111111111111", "positions_angstrom": [[3.092, 1.121, 7.702], [0.31, 0.386, 12.767], [5.167, 6.683, 9.832], [5.523, 8.244, 10.35], [2.183, 6.984, 5.911], [3.866, 6.94, 7.951], [1.832, 2.154, 9.754], [0.25, 7.744, 10.311], [3.986, 1.625, 11.231], [9.058, 6.115, 8.62], [1.322, 8.929, 10.713], [5.565, 9.463, 7.544], [1.804, 0.98, 8.667], [0.411, 5.057, 10.087], [3.583, 2.873, 5.888], [0.832, 9.074, 6.549], [8.551, 1.684, 10.485], [8.568, 6.41, 7.11], [1.768, 10.027, 9.558], [7.041, 9.083, 8.105], [3.903, 4.361, 8.185], [9.453, 7.042, 14.112], [1.005, 6.893, 8.222], [4.42, 4.039, 6.671], [9.868, 6.897, 6.22], [5.287, 8.04, 11.935], [5.362, 0.834, 10.724], [9.535, 0.22, 5.541], [8.294, 2.97, 8.171], [9.236, 0.799, 12.844], [2.648, 8.369, 11.524], [8.001, 0.454, 6.074], [0.483, 0.132, 6.276], [3.167, 1.306, 6.097], [6.786, 10.088, 5.336], [8.024, 4.979, 6.487], [1.638, 5.132, 11.175], [6.091, 4.858, 12.437], [7.526, 4.361, 11.901], [7.524, 7.674, 7.352], [7.779, 2.079, 5.895], [0.487, 0.898, 7.723], [6.974, 8.652, 9.668], [8.703, 5.454, 12.125], [7.997, 10.326, 7.603], [5.934, 3.531, 6.877], [3.774, 6.914, 6.307], [7.551, 2.582, 9.57], [2.447, 2.206, 11.263], [0.379, 9.634, 11.808], [7.532, 3.424, 6.819], [8.993, 7.08, 17.07], [3.947, 5.738, 9.058], [5.308, 9.598, 5.947], [4.627, 8.132, 5.595], [0.841, 7.464, 6.698], [4.285, 0.281, 5.529], [6.119, 1.738, 9.539], [4.898, 9.839, 10.244], [10.201, 4.455, 14.029], [8.026, 1.487, 12.024], [4.343, 5.45, 5.843], [10.472, 6.44, 9.361], [3.791, 7.878, 12.6], [7.316, 4.002, 10.33], [0.884, 5.974, 12.374], [2.288, 3.751, 11.726], [2.841, 5.715, 10.228], [7.855, 2.964, 12.68], [1.712, 0.873, 5.464], [9.939, 5.78, 13.158], [6.536, 0.782, 11.907], [3.398, 2.889, 22.878], [3.619, 2.932, 20.654], [6.253, 6.271, 14.778], [8.598, 8.136, 24.833], [0.946, 4.634, 19.468], [9.895, 2.884, 24.461], [1.984, 8.137, 23.36], [4.647, 2.885, 24.462], [6.119, 9.885, 23.07], [6.582, 8.079, 19.08], [1.288, 8.037, 17.071], [8.648, 6.384, 22.875], [8.666, 9.969, 20.74], [8.598, 1.138, 24.832], [9.895, 6.384, 24.46], [9.896, 9.884, 24.462], [7.232, 1.135, 23.357], [10.116, 8.566, 18.071], [2.715, -0.122, 19.066], [8.519, 2.927, 20.748], [-0.192, 3.88, 17.938], [8.647, 9.884, 22.875], [3.349, 8.138, 24.836], [5.267, 7.917, 15.424], [9.529, 1.346, 19.765], [3.349, 4.642, 24.837], [1.983, 4.638, 23.361], [3.479, 6.339, 20.779], [8.58, 4.673, 16.286], [0.54, 4.635, 24.883], [3.349, 1.138, 24.835], [8.599, 4.637, 24.833], [0.87, 6.387, 23.072], [9.696, 1.86, 15.93], [8.649, 2.885, 22.874], [5.792, 8.134, 24.881], [2.622, 5.974, 18.792], [6.12, 2.884, 23.072], [1.576, 2.542, 15.739], [4.646, 9.884, 24.462], [0.963, 0.914, 19.547], [9.305, 9.39, 16.135], [5.791, 1.135, 24.883], [4.656, 4.624, 21.186], [0.87, 2.885, 23.073], [0.87, 9.887, 23.073], [7.233, 4.635, 23.357], [7.554, 1.101, 21.233], [1.982, 1.136, 23.361], [6.058, 4.765, 19.724], [4.569, 3.66, 14.623], [7.232, 8.136, 23.358], [3.713, 10.07, 20.835], [7.268, 4.428, 21.254], [3.941, 8.605, 14.033], [3.398, 9.886, 22.877], [4.646, 6.384, 24.461], [6.119, 6.385, 23.07], [3.399, 6.388, 22.877], [1.402, 5.287, 16.339], [7.351, 8.44, 20.991], [0.541, 8.135, 24.885], [10.135, 3.986, 20.702], [2.068, 0.987, 21.245], [-0.069, 3.788, 15.826], [2.168, 4.739, 21.132], [5.14, 6.691, 19.726], [0.541, 1.134, 24.885], [2.762, 8.171, 21.137], [5.791, 4.634, 24.883], [6.619, 8.13, 16.967], [0.026, 9.42, 19.97], [0.743, -0.029, 14.284], [5.026, 9.398, 19.339], [3.822, 2.845, 16.716], [-0.216, 6.303, 18.947], [4.951, 5.231, 13.888], [5.38, 0.758, 17.194], [2.478, 6.608, 16.968], [7.347, 6.164, 18.856], [0.833, 0.822, 15.945], [0.363, 0.124, 17.693], [4.73, 3.46, 18.943], [1.44, 1.438, 12.277], [8.348, 7.996, 15.427], [3.93, 8.398, 16.951], [3.621, 6.265, 12.938], [4.027, 10.123, 17.656], [8.206, 9.422, 18.762], [7.941, 1.142, 17.506], [3.937, 6.209, 15.78], [6.955, 8.81, 14.558], [1.977, 2.746, 19.224], [8.829, 5.263, 18.002], [2.735, 0.463, 16.528], [4.654, 1.293, 20.853], [7.744, 3.61, 18.865]]}, "run_times": ["melt and quench of 2 cells with the learned potential PET-MAD, 64 runs (169 atoms): 2,205 to 4,944 s each on 4 vCPUs (AMD EPYC, Intel Xeon).", "r²SCAN relaxation, 128 runs (169 atoms): 111 to 1,099 s each on 16 vCPUs (AMD EPYC, Intel Xeon).", "HSE06 single point, 4 runs (169 atoms): 455 to 618 s each on 16 vCPUs (AMD EPYC)."]}